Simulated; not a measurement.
{"formula": "La3PSe2", "space_group": "C2/c", "property": "optical response and colour of a metal", "method": {"name": "r²SCAN+rVV10", "program": "dft", "known_error": "In our tests on 21 metals, its reflectance near 633 nm missed the measured one by 4 percentage points in the median, but by 19 to 28 in copper, TiN and AuAl₂, and in an earlier test by 38 in VN."}, "notes": ["The spectrum is that of independent particles, without local fields or spin–orbit coupling. The free electrons' damping isn't calculated, but taken as 0.1 eV. The transitions between bands are smeared by 0.1 eV, and their lifetimes, which would smooth peaks and dips, are left out.", "A reflectance is a flat surface's at normal incidence, and the colour is that of its mirror reflection in daylight. They and ε are means over polarisations. The film is free-standing and has that mean ε, and the sunlight is AM1.5G. The sphere is far smaller than the wavelength, and a value for a range is a mean over photon energy. The dip is the lowest clear local minimum from 390 to 750 nm, and its place is only rough.", "r²SCAN+rVV10 misplaces the f levels of La, so the transitions from or to them are unreliable.", "The lowest plasmon is taken as the first energy at which ε₁ rises through zero with an ε₂ under 2, or under 5 if that zero is sharp. The strongest peak of energy loss can lie far higher."], "structure": {"cell": {"a": 7.451, "b": 12.861, "c": 7.419, "beta": 109.53}, "sites": [["La", "4c", 0.25, 0.25, 0], ["La", "8f", 0.2351, 0.0786, 0.4998], ["P", "4e", 0, 0.9145, 0.25], ["Se", "4e", 0, 0.2527, 0.25], ["Se", "4e", 0, 0.5831, 0.25]], "relaxed_in": "r²SCAN+rVV10", "starting_structure": "a calculated one from the Alexandria database"}, "values": {"unscreened_plasma_energy_of_free_electrons_eV": 4.23, "least_unscreened_plasma_energy_over_polarisations_eV": 3.88, "polarisation_of_plasmon_and_onset": "in the direction in which the crystal conducts best", "lowest_plasmon_eV": 1.71, "interband_onset_eV": null, "width_of_clear_window_above_plasmon_eV": 0.06, "reflectance_percent": {"450 nm": 22, "550 nm": 16, "633 nm": 8, "650 nm": 7}, "permittivity_at_633_nm": {"ε1": 2.2, "ε2": 1.4}, "dip_in_reflectance": {"wavelength_nm": 660, "reflectance_percent": 7}, "interband_ε2": {"0.5 eV": 14, "0.75 eV": 2.8, "1 eV": 1.3, "1.25 eV": 0.86, "1.5 eV": 0.72, "2 eV": 1.2, "3 eV": 3.5, "5 eV": 6.7}, "colour_CIELAB": {"L*": 46, "a*": -12, "b*": -13, "C*": 18}, "sunlight_absorbed_by_an_opaque_piece_percent": 53, "daylight_through_a_10_nm_film_percent": 77, "width_of_hyperbolic_range_eV": 0.0, "absorption_of_a_small_sphere_in_water_um2_per_um3": {"400 to 700 nm": 11, "700 to 1350 nm": 29}, "mean_interband_ε2_from_800_to_2500_nm": 2.5}, "ground_state": {"method": "r²SCAN+rVV10", "program": "dft", "energy_above_hull_meV_per_atom": 6, "magnetic_order": "none"}, "notes_on_the_results": {"notes": ["The free electrons' plasma energy is 4.23 eV (4.5 at 34° from c, 4.3 along b and 3.9 at 14° from a). The plasmon is given for light polarised in the direction in which the crystal conducts best. With the transitions between bands, the lowest plasmon lies at 1.71 eV, where that polarisation's ε₁ rises through zero and ε₂, with the free electrons' part, is 1.3.", "Up to 8 eV, the mean ε₂ of the transitions between bands has a local peak of 8.6 at 5.4 eV. For light polarised in the direction in which the crystal conducts best, the ε₂ of the transitions between bands is already over 1 at 0.3 eV, the lowest energy that is looked at, so no onset is given. But it falls under 1 higher up. Counting only energies below 5 eV, it stays there longest from 0.85 eV, and that stretch ends at 1.77 eV. It stays under 1 from the plasmon up to 1.77 eV, which is a clear window of 0.06 eV, less than the transitions are smeared by.", "Between 0.5 and 5 eV, a small sphere of it in water absorbs with its most prominent peak at 1.47 eV, where its cross-section for each volume is 121 μm² per μm³ and ε is −3.4 + 1.3i. The sphere's plasmon needs ε₁ near −3.5 and a small ε₂.", "From 6.64 eV to 6.90 eV, ε₁ is negative for one polarisation and positive for another. But to count as hyperbolic it has to be larger in size than ε₂ in both, and no such range is 0.05 eV wide. Within that stretch it comes nearest at 6.77 eV, where ε is −0.66 + 7.9i nearly perpendicular to the ab plane and 0.71 + 8.0i at 8° from a.", "The remaining notes are on the crystal's structure and ground state.", "The crystal lies 6 meV per atom above another structure of this formula, one built by analogy with a form of La₃PTe₂, in space group C2/m."]}, "run_times": {"this_property": ["r²SCAN+rVV10 single point with independent-particle optics (12 atoms, 192 k-points, 236 bands, k·p interpolation between the k-points): 85 s on 16 vCPUs (AMD EPYC)."]}}